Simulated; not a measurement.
{"material": "amorphous Ga₅₉Sn₄₁ oxide", "family": "amorphous oxide semiconductors", "design": {"base": "Ga", "second": "Sn", "second_percent": 41, "third": null, "third_percent": 0, "fourth": null, "fourth_percent": 0}, "nominal_atomic_percent": {"Ga": 21.81, "O": 63.03, "Sn": 15.16}, "method": "One cell of this glass, which learned potentials quenched from the melt and DFT then relaxed. One cell's values scatter about the glass's. Springs kept the hot anions from pairing. So fast a quench leaves more disorder than a real glass has, and the composition may really crystallise or unmix. VASP then calculated the cells in r²SCAN+rVV10 at one k-point, without spin. A learned potential proposes how the ions follow a strain or a field, and directions in which it slides are pinned. That can leave one cell's modulus a fifth too high. The moduli are Voigt's averages, an upper bound. Neighbours are counted within 1.32 times the cation's usual distance to its three nearest anions, and their means are over the cations. The mean bond length averages each kind of bond's median. The formation energy is from the elements' crystals and molecules, with no correction. The electrons' responses are plain r²SCAN's. The spectrum is of independent electrons on a finer mesh, with the empty bands raised by HSE06's shift. Tauc's line is fitted where α is 30,000 to 200,000 per cm, and no gap is given where it ends well below the cells' lowest transitions. The index is at 633 nm, from ε∞ in a finite field, with that spectrum's dispersion.", "check_against_measurements": {"summary": "Against measurements on dense films and bulk glasses of oxides and oxynitrides, this method's mean error, and its root-mean-square error in a change, were: density 1% low and 5% (45 cases); Young's modulus 18% low and 21% (29 cases); index 1% high and 3% (34 cases); dielectric constant κ 3% low and 37% (76 cases); Tauc gap 13% low and 23% (31 cases, and 1 with no value). Over amorphous materials of all sorts, they were 1% high and 2% for 50 bond lengths, and 1% high and 13% for 53 coordination numbers. No formation energy or thermal conductivity was compared.", "properties": {"density": {"bar": "met", "least_change_taken_as_resolved": "12%"}, "Young's modulus": {"bar": "missed, with an error in a change of 21% (23% among films), against a bar of 11% and 64% for predicting no change", "least_change_taken_as_resolved": "26%"}, "refractive index": {"bar": "missed, with an error in a change of 4.1% among films, against a bar of 3.5% and 19% for predicting no change", "least_change_taken_as_resolved": "7%"}, "dielectric constant κ": {"bar": "missed, with an error in a change of 37% (45% among films), against a bar of 15% and 90% for predicting no change", "least_change_taken_as_resolved": "57%"}, "mean bond length": {"bar": "missed, with an error in a change of 2.7% among films, against a bar of 2% and 22% for predicting no change", "least_change_taken_as_resolved": "4%"}, "mean coordination number": {"bar": "missed, with an error in a change of 13% (15% among films), against a bar of 10% and 69% for predicting no change", "least_change_taken_as_resolved": "17%"}}}, "atoms_in_the_cell": {"Ga": 22, "O": 63, "Sn": 15}, "density_g_per_cm3": 5.953, "youngs_modulus_gpa": 128.578, "mean_coordination": 5.108, "mean_bond_length_angstrom": 1.968, "formation_energy_ev_per_atom": -1.895, "bulk_modulus_gpa": 125.107, "shear_modulus_gpa": 48.385, "failures": [], "structure_from_the_learned_potential": {"cubic_cell_side_angstrom": 10.66, "positions_angstrom": {"Ga": [[6.384, 0.282, 9.748], [10.54, 7.766, 10.158], [9.357, 1.722, 10.393], [1.155, 2.636, 5.067], [7.23, 8.707, 1.114], [3.589, 4.938, 0.278], [3.909, 1.783, 0.034], [7.445, 1.118, 2.301], [4.931, 10.129, 2.223], [1.562, 6.257, 5.089], [3.519, 1.891, 3.22], [6.36, 4.517, 2.095], [6.246, 3.693, 9.644], [0.59, 5.344, 7.774], [9.909, 2.247, 7.251], [6.569, 8.494, 6.009], [8.864, 5.948, 5.535], [2.239, 7.036, 1.733], [10.632, 0.709, 2.478], [3.682, 4.521, 4.06], [2.278, 9.885, 4.594], [4.281, 10.599, 7.3]], "O": [[10.604, 1.768, 8.98], [8.889, 8.048, 9.342], [0.231, 2.462, 3.218], [1.933, 4.334, 4.807], [7.731, 6.846, 6.606], [2.746, 0.83, 9.531], [2.171, 4.359, 7.867], [9.384, 7.194, 4.15], [3.834, 9.543, 0.628], [5.528, 1.907, 9.82], [6.156, 0.479, 3.467], [4.02, 6.987, 1.305], [2.333, 1.16, 4.385], [6.59, 10.518, 0.938], [5.633, 10.309, 6.057], [2.757, 9.815, 6.489], [6.374, 7.943, 10.336], [6.906, 2.439, 6.138], [7.986, 9.409, 5.015], [8.88, 0.729, 6.855], [10.65, 5.914, 6.09], [10.048, 6.176, 0.388], [9.13, 0.9, 1.41], [4.268, 1.205, 1.736], [2.867, 3.489, 2.468], [1.231, 8.211, 5.065], [10.396, 9.093, 6.878], [5.302, 4.234, 0.557], [5.133, 5.356, 3.183], [2.885, 3.265, 10.271], [5.307, 7.531, 5.172], [2.665, 8.762, 9.08], [6.007, 8.542, 2.473], [4.58, 2.85, 4.364], [8.207, 0.397, 9.536], [2.677, 6.483, 3.544], [2.545, 6.74, 6.671], [1.143, 8.248, 0.938], [7.304, 9.091, 7.678], [7.951, 3.011, 10.119], [5.063, 9.993, 8.885], [9.872, 4.284, 8.327], [7.404, 3.018, 2.438], [10.262, 4.905, 2.917], [0.195, 9.602, 9.524], [5.236, 7.304, 8.001], [9.991, 3.167, 5.587], [8.905, 8.37, 1.649], [3.575, 9.287, 3.392], [5.214, 4.098, 8.145], [7.958, 4.896, 4.381], [0.348, 10.204, 3.84], [3.834, 1.781, 7.28], [1.882, 5.393, 0.959], [0.697, 6.972, 8.631], [1.099, 1.904, 6.782], [10.292, 3.339, 0.493], [1.346, 0.702, 1.292], [7.694, 5.545, 1.378], [4.398, 4.877, 5.858], [8.608, 1.29, 3.94], [3.639, 6.172, 9.573], [7.353, 5.354, 9.286]], "Sn": [[1.599, 8.39, 7.407], [7.248, 0.65, 5.326], [9.16, 6.492, 2.265], [0.982, 3.844, 1.846], [1.897, 9.983, 10.635], [9.932, 8.949, 4.902], [4.416, 8.125, 9.896], [2.049, 2.411, 8.476], [8.963, 3.302, 3.842], [9.049, 4.687, 10.157], [5.083, 3.053, 6.348], [4.663, 7.378, 3.353], [3.987, 5.698, 7.642], [9.118, 9.839, 8.257], [7.226, 7.213, 8.559]]}}, "structure_relaxed_by_dft": {"cubic_cell_side_angstrom": 10.643, "positions_angstrom": {"Ga": [[6.378, 0.27, 9.724], [10.525, 7.761, 10.152], [9.355, 1.714, 10.388], [1.147, 2.632, 5.055], [7.237, 8.692, 1.11], [3.585, 4.944, 0.283], [3.913, 1.791, 0.026], [7.436, 1.106, 2.296], [4.933, 10.111, 2.226], [1.552, 6.244, 5.077], [3.522, 1.879, 3.216], [6.359, 4.507, 2.095], [6.241, 3.69, 9.622], [0.588, 5.327, 7.756], [9.881, 2.275, 7.255], [6.536, 8.482, 6.016], [8.831, 5.925, 5.523], [2.237, 7.036, 1.735], [10.627, 0.707, 2.476], [3.677, 4.518, 4.043], [2.262, 9.863, 4.59], [4.253, 10.585, 7.305]], "O": [[10.605, 1.75, 8.978], [8.871, 8.047, 9.342], [0.23, 2.461, 3.211], [1.922, 4.332, 4.799], [7.707, 6.84, 6.598], [2.752, 0.823, 9.503], [2.172, 4.35, 7.851], [9.345, 7.179, 4.136], [3.828, 9.522, 0.638], [5.529, 1.903, 9.782], [6.136, 0.481, 3.474], [4.023, 6.962, 1.286], [2.32, 1.154, 4.377], [6.582, 10.5, 0.942], [5.616, 10.3, 6.062], [2.73, 9.802, 6.488], [6.366, 7.916, 10.328], [6.897, 2.442, 6.123], [7.964, 9.389, 5.014], [8.859, 0.743, 6.851], [10.618, 5.909, 6.083], [10.05, 6.159, 0.39], [9.125, 0.871, 1.409], [4.277, 1.207, 1.724], [2.876, 3.487, 2.459], [1.217, 8.186, 5.028], [10.373, 9.07, 6.86], [5.295, 4.218, 0.558], [5.144, 5.358, 3.182], [2.86, 3.265, 10.264], [5.26, 7.519, 5.186], [2.666, 8.742, 9.07], [6.02, 8.513, 2.484], [4.583, 2.843, 4.358], [8.203, 0.395, 9.53], [2.689, 6.475, 3.537], [2.53, 6.739, 6.666], [1.135, 8.255, 0.949], [7.295, 9.093, 7.681], [7.942, 3.0, 10.11], [5.048, 9.963, 8.881], [9.85, 4.245, 8.305], [7.409, 3.003, 2.412], [10.268, 4.908, 2.919], [0.215, 9.593, 9.485], [5.233, 7.302, 7.981], [9.963, 3.191, 5.58], [8.923, 8.362, 1.645], [3.573, 9.266, 3.39], [5.206, 4.103, 8.124], [7.92, 4.883, 4.351], [0.339, 10.193, 3.843], [3.819, 1.791, 7.271], [1.875, 5.396, 0.96], [0.686, 6.954, 8.626], [1.086, 1.903, 6.77], [10.283, 3.333, 0.494], [1.359, 0.719, 1.283], [7.7, 5.531, 1.363], [4.39, 4.882, 5.836], [8.597, 1.281, 3.94], [3.634, 6.164, 9.546], [7.354, 5.344, 9.254]], "Sn": [[1.584, 8.378, 7.413], [7.234, 0.646, 5.324], [9.161, 6.48, 2.254], [0.993, 3.837, 1.839], [1.905, 9.976, 10.618], [9.906, 8.926, 4.89], [4.408, 8.102, 9.894], [2.036, 2.407, 8.467], [8.95, 3.293, 3.835], [9.037, 4.676, 10.147], [5.074, 3.056, 6.336], [4.659, 7.367, 3.353], [3.988, 5.704, 7.616], [9.112, 9.838, 8.242], [7.217, 7.21, 8.551]]}}, "run_times": ["melt and quench on the learned potential PET-MAD-S 1.6 (with VASP's single points, to correct its pressure), 6 runs (100 to 103 atoms): 3,565 to 4,691 s each on 16 vCPUs (AMD EPYC).", "r²SCAN+rVV10 relaxation in VASP, 6 runs (100 to 103 atoms): 558 to 1,442 s each on 16 vCPUs (AMD EPYC, Intel Xeon).", "r²SCAN response to a field in VASP, 4 runs (100 to 103 atoms): 1,755 to 3,491 s each on 16 vCPUs (AMD EPYC, Intel Xeon).", "r²SCAN+rVV10 force constants in VASP, 4 runs (100 to 103 atoms): 1,422 to 1,806 s each on 16 vCPUs (AMD EPYC, Intel Xeon).", "r²SCAN+rVV10 elastic constants in VASP, 6 runs (100 to 103 atoms): 2,610 to 2,969 s each on 16 vCPUs (AMD EPYC).", "HSE06 levels in VASP, 4 runs (100 to 103 atoms): 373 to 397 s each on 16 vCPUs (AMD EPYC).", "r²SCAN optical spectrum in VASP, 4 runs (100 to 103 atoms): 2,140 to 2,613 s each on 16 vCPUs (AMD EPYC)."]}